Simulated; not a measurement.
{"formula": "MgCoIn4", "space_group": "I4/mcm", "property": "magnetic ground state among collinear orders", "method": {"name": "r²SCAN", "program": "dft", "known_error": "On metals of V to Ni other than oxides and halides in our tests, it told rightly whether a magnet has a net moment or is an antiferromagnet in 82 of 96, made strong magnets' net moments 14% too large on average, and gave moments to 13 of 22 that have no magnetic order. Its competing phases and elements may have used any of our builds. Put on one zero, their energies agreed within 0.13 meV per atom in nine of ten, but about one magnetic run in fifty ended in another state."}, "notes": ["The moments are spins alone, and a site's is that within a sphere whose radius is about 0.4 of its atom's shortest bond.", "r²SCAN puts the magnetic metals Cr, Fe and Co too low in energy beside many of their compounds, so one that has been made can seem unstable, most of all where that element is among its competing phases.", "Plain r²SCAN's moments in the antiferromagnetic metals that we tested were about right where the measured ones are large, but 1 to 2 μB too high where those are about 2 μB or less. Plain r²SCAN also gives moments, small or large, to many metals that have no magnetic order."], "caution": "Some of these results are doubtful; see the notes after them.", "structure": {"cell": {"a": 6.8, "c": 11.047}, "sites": [["Mg", "4c", 0, 0, 0], ["Co", "4a", 0, 0, 0.25], ["In", "16l", 0.1605, 0.6605, 0.1426]], "relaxed_in": "r²SCAN", "starting_structure": "a calculated one, made by putting other elements into a structure from the Materials Project or the Crystallography Open Database and relaxing it with the learned potential PET-OMat"}, "values": {"magnetic_order": "antiferromagnetic", "kind_of_order_is_decided_in_this_method": true, "net_moment_μB_per_formula_unit": 0.0, "site_moments_μB": {"Co": [1.23, -1.23]}, "list_of_orders": [{"order": "the ground state's order (spins opposed in none of the Co–Co pairs at 4.81 Å and all at 5.52 Å)", "energy_meV_per_magnetic_atom": -42}, {"order": "spins opposed in all of the Co–Co pairs at 4.81 Å and none at 5.52 Å", "energy_meV_per_magnetic_atom": -24}, {"order": "spins opposed in half of the Co–Co pairs at 4.81 Å and all at 5.52 Å", "energy_meV_per_magnetic_atom": -22}, {"order": "spins opposed in half of the Co–Co pairs at 4.81 Å and none at 5.52 Å", "energy_meV_per_magnetic_atom": -16.4}, {"order": "parallel spins", "energy_meV_per_magnetic_atom": 0}]}, "ground_state": {"method": "r²SCAN", "program": "dft", "energy_above_hull_meV_per_atom": 71}, "notes_on_the_results": {"notes": ["By their coarse meshes of k-points, the list's energies can be several meV off.", "Spins are parallel out to 4.81 Å, and opposed in all of the Co–Co pairs at 5.52 Å and in none at 6.80 Å. The spins form alternating (001) layers, 5.5 Å apart.", "This is the lowest state found from eight collinear starts. The list's distances and energies, per Co, are from rougher runs with fewer k-points, on the structure relaxed from parallel spins. With the full k-points, and relaxed only where that promised a gain, this state lies 22 meV per Co below parallel spins. Relaxing this order promised next to no gain, so its structure is the one to which the parallel start relaxed. The list leaves out further states, from −12.3 up."]}}